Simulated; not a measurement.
{"formula": "Ba2YNpO6", "space_group": "C2/m", "property": "relaxed structure and formation energy", "method": {"name": "r²SCAN", "program": "dft", "known_error": "On compounds of Pa to Cm in our tests, with or without rVV10, it missed over 50 measured formation enthalpies by 0.07 to 0.08 eV per atom and 147 volumes by 2.2% on average."}, "notes": ["A learned potential took the relaxation's first steps, and DFT finished it. No distortion of lower symmetry was looked for, except any that an order of spins or orbitals brings, so the crystal may be unstable against one.", "The values with spin–orbit coupling rest on a further run, with no atom moved and the spins started along c. All the others leave it out. With Pa to Cm we haven't tested the coupling's effect on the formation energy, which can differ much between functionals.", "The hull is built from a list of measured and predicted phases of these elements, in the same method. Most of those were relaxed by a learned potential and then loosely by DFT, which in a few left the potential's cell as it was.", "In our tests the cohesive energies of 22 transition metals missed by 0.4 eV per atom on average, and a compound carries its elements' errors in proportion.", "In our tests the cohesive energies of Th to Cm missed by up to 1 eV per atom.", "A label such as O1 counts that element's sites, in the structure's order.", "A partly filled 5f shell has several states in r²SCAN, and a calculation can end in one that is up to 0.1 eV per atom above the lowest, with another gap and another ranking of the magnetic orders. An order of the 5f electrons can distort a crystal far more here than it really does: in our tests it strained a cubic one by 3.5%.", "The moments on neptunium are the spins alone, without the orbital moment, which opposes the spin and is usually as large or larger. The real moments on neptunium, and their order, may be quite different, or they may vanish.", "Neptunium has no stable isotope, so this crystal is radioactive.", "Its gap is called direct or indirect in the zone of the magnetic cell, which is twice as large as the crystal's primitive cell and folds its bands. r²SCAN puts the filled 5f levels of neptunium too high and the empty ones too low, so the real gap may be much wider than r²SCAN's, as it was by 1.5 to 2 eV in our tests of three dioxides.", "With spin–orbit coupling a gap in r²SCAN is usually too narrow, so it needn't be nearer the real one than the gap without.", "r²SCAN can choose the wrong magnetic order, or give one to a crystal that really has none."], "caution": "Some of these results are doubtful; see the notes after them.", "structure": {"cell": {"a": 10.601, "b": 6.12, "c": 6.189, "beta": 125.44}, "sites": [["Ba", "4i", 0.2511, 0, 0.758], ["Y", "2a", 0, 0, 0], ["Np", "2d", 0, 0.5, 0.5], ["O", "4i", 0.2573, 0, 0.3263], ["O", "8j", 0.0394, 0.2565, 0.7837]], "relaxed_in": "r²SCAN", "before_relaxation": {"source": "a calculated one from the Alexandria database", "space_group": "I4/m", "cell": {"a": 6.156, "c": 8.845}, "sites": [["Ba", "4d", 0, 0.5, 0.25], ["Y", "2a", 0, 0, 0], ["Np", "2b", 0, 0, 0.5], ["O", "4e", 0, 0, 0.2568], ["O", "8h", 0.209, 0.3056, 0]]}}, "values": {"formation_energy_eV_per_atom": -3.464, "energy_above_hull_meV_per_atom": 0, "cohesive_energy_eV_per_atom": 6.42, "band_gap_eV": 1.09, "gap_is_direct": true, "least_direct_gap_eV": 1.09, "density_g_per_cm3": 7.07, "volume_Å3_per_atom": 16.36, "magnetic_order": "antiferromagnetic", "kind_of_order_is_decided_in_this_method": false, "net_moment_μB_per_formula_unit": 0.0, "formation_energy_with_spin_orbit_eV_per_atom": -3.48, "band_gap_with_spin_orbit_eV": 0.92, "dimensions_of_bonding": 3, "is_polar": false, "nearest_neighbours_Å": {"Np–O": 2.14, "Y–O": 2.25, "Ba–O": 2.71}, "neighbours": {"Ba": "11 O at 2.71 to 3.35 Å [1 more O at 3.48 Å]", "Y": "6 O (4 at 2.25 and 2 at 2.26 Å) [YO₆ octahedron]", "Np": "6 O (2 at 2.14 and 4 at 2.15 Å) [NpO₆ octahedron]", "O1": "1 Np at 2.14 Å, 1 Y at 2.26 Å and 3 Ba (1 at 2.71 and 2 at 3.10 Å)", "O2": "1 Np at 2.15 Å, 1 Y at 2.25 Å and 4 Ba (2 at 2.81 to 2.82 and 2 at 3.32 to 3.35 Å)"}, "shortest_distances_of_other_pairs_Å": {"Ba–Y": 3.74, "Ba–Np": 3.74}, "lowest_mixture_of_other_formulas": [{"formula": "Ba3NpO6", "space_group": "P2_1/c", "share_of_atoms": 0.5, "formation_energy_eV_per_atom": -3.199, "structure_is_from": "our own calculations"}, {"formula": "BaNpO3", "space_group": "Pnma", "share_of_atoms": 0.25, "formation_energy_eV_per_atom": -3.433, "structure_is_by_analogy": true}, {"formula": "Y2O3", "space_group": "Ia-3", "share_of_atoms": 0.25, "formation_energy_eV_per_atom": -3.871, "structure_is_from": "the Materials Project"}], "energy_above_that_mixture_meV_per_atom": -38}, "notes_on_the_results": {"notes": ["The crystal's relaxation began in space group I4/m with 10 atoms in the primitive cell, and didn't keep that symmetry.", "The formation energy is relative to bcc Ba, hcp Y (ferromagnetic in r²SCAN, unlike the real metal; the moments lower it by about 40 meV per atom), α-Np and O₂ molecules.", "Another structure of this formula, one built by analogy with a form of Ba₂YUO₆, in space group Fm-3m, lies 23 meV per atom above the crystal.", "The magnetic order is undecided, since the lowest states are too close to rank with confidence.", "The gap depends on the order: in r²SCAN and on the same k-points, another state, with a net moment of 2.0 μB per formula unit, has a gap that is 0.11 eV narrower."]}, "run_times": {"relaxation_and_ground_state": ["The learned potential PET-OMat, first guess at the structure, which DFT may not use (10 atoms): 9 s on 4 vCPUs (AMD EPYC).", "r²SCAN single point, 7 runs: from 13 s (10 atoms, 5×5×5 k-mesh, light settings) to 42 s (10 atoms, 6×6×6 k-mesh, spin-polarised) on 4 vCPUs, summing to 2.6 min.", "r²SCAN single point, 10 runs (spin-polarised): from 19 s to 3.2 min (both of those: 20 atoms, 64 k-points, light settings) on 16 vCPUs, summing to 12 min.", "r²SCAN relaxation, 2 runs (spin-polarised): 19 s (10 atoms, 5×5×5 k-mesh, 7 steps) and 7.9 min (20 atoms, 32 k-points, 18 steps) on 16 vCPUs.", "r²SCAN single point with band energies, 3 runs (20 atoms, 108 k-points, spin-polarised): from 72 s (bands at 15 k-points) to 1.7 min (bands at 133 k-points) on 16 vCPUs (AMD EPYC), summing to 4.5 min.", "r²SCAN+SOC single point with band energies, 2 runs (20 atoms, 24 k-points): 5.6 min (bands at 14 k-points) and 22 min (with a search for the band edges) on 16 vCPUs (AMD EPYC).", "Together these used 14 vCPU-hours."]}}